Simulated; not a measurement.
{"formula": "Na3AgCl4", "space_group": "I4/mmm", "property": "spin–orbit splittings at the band edges", "method": {"name": "r²SCAN with spin–orbit coupling", "program": "dft", "known_error": "In our tests on 11 semiconductors with no atom heavier than tellurium, r²SCAN's split-off energies were typically 5% under the measured ones (in Carrier and Wei, arXiv:cond-mat/0403409), while its gaps are usually too narrow, and its spin splittings have had only one test against measurement (Sakano et al., arXiv:1205.3005)."}, "notes": ["The bands, and so the gap, were made self-consistent with spin–orbit coupling, with no atom moved.", "The crystal has an inversion, which with time reversal keeps every level twofold, so no band's spins are split.", "Coordinates of k are in the reciprocal axes of the conventional cell.", "The remaining notes are on the crystal's structure and ground state.", "r²SCAN puts Cu's and Ag's filled d levels too high, so such a compound's gap is typically 1 to 2 eV too narrow, and can close."], "values": {"r²SCAN_gap_without_the_coupling_eV": 2.75, "r²SCAN_gap_with_the_coupling_eV": 2.73, "valence_top_at": "zone-boundary point k = (0.5, 0.5, 0)", "conduction_bottom_at": "Γ", "valence_spin_splitting_meV": 0, "valence_spin_splitting_coefficient_α_eV_Å": 0, "conduction_spin_splitting_meV": 0, "conduction_spin_splitting_coefficient_α_eV_Å": 0}, "structure": {"cell": {"a": 5.588, "c": 11.186}, "sites": [["Na", "2a", 0, 0, 0], ["Na", "4d", 0, 0.5, 0.25], ["Ag", "2b", 0, 0, 0.5], ["Cl", "4c", 0, 0.5, 0], ["Cl", "4e", 0, 0, 0.2509]], "relaxed_in": "r²SCAN", "starting_structure": "a calculated one from the Alexandria database"}, "ground_state": {"method": "r²SCAN", "program": "dft", "energy_above_hull_meV_per_atom": 1, "magnetic_order": "none"}, "notes_on_the_results": {"notes": ["Without the coupling, neither edge is a threefold level that lies clear of the other bands, so no split-off energy is given."]}, "run_times": {"this_property": ["r²SCAN+SOC single point with band energies (8 atoms, 75 k-points, with a search for the band edges over many further k-points): 7 s on 16 vCPUs (AMD EPYC)."]}}